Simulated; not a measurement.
{"formula": "Zr4NbC4", "space_group": "I4/m", "property": "electron–phonon coupling and superconductivity", "method": {"name": "An attempt at harmonic phonons and their coupling to the electrons by linear response in r²SCAN, without spin–orbit coupling, and then at the isotropic Eliashberg equations, with an assumed μ* of 0.13, the conventional value (arXiv:cond-mat/9604124), which we take at the phonons' root mean square energy", "program": "dft", "known_error": "In our tests on 39 superconductors it gave 0.3 to 5.5 times the measured transition temperature, and typically 1.3 times, on 20 its λ was typically 1.5 times the value inferred from experiment, and a few metals that hardly superconduct, or don't, got transitions of up to 12 K."}, "notes": ["The DFT code relaxed the crystal again in r²SCAN, where its volume is the same. Linear response gave its harmonic phonons and their coupling to the electrons, on a mesh that stands for a supercell 14 Å wide. The electrons' smearing of 0.4 eV, with which the phonons were calculated, can hide a weak charge-density wave. For the sums over the Fermi surface, the phonons and their coupling were interpolated onto a much denser mesh."], "caution": "Some of these results are doubtful; see the notes after them.", "values": {"electron_phonon_coupling_lambda": null, "superconducting_temperature_K": null}, "structure": {"cell": {"a": 7.329, "c": 4.724}, "sites": [["Zr", "8h", 0.1912, 0.3913, 0], ["Nb", "2a", 0, 0, 0], ["C", "8h", 0.0943, 0.708, 0]], "relaxed_in": "r²SCAN", "starting_structure": "a calculated one from the Alexandria database"}, "ground_state": {"method": "r²SCAN", "program": "dft", "energy_above_hull_meV_per_atom": 64, "magnetic_order": "ferromagnetic", "kind_of_order_is_decided_in_this_method": false}, "notes_on_the_results": {"notes": ["No value is given. The ground state has moments, which a run in PBEsol didn't keep, and this calculation is of the crystal without them.", "The run's numbers follow all the same. They may be far off.", "Coupling: λ = 0.56, with 0.55 states per eV per atom at r²SCAN's Fermi level. The density of states is averaged over much less than 0.1 eV, and a mean over that range differs from it. The phonons that couple have a logarithmic mean of 31.5 meV and a root mean square of 42.5 meV, so λ⟨ω²⟩ = 1007 meV². That product goes inversely as the mass of the atoms that move, so it weighs light atoms most, and compares the strength of scattering only between crystals of like masses. The highest phonon is 81.3 meV.", "Phonons under 27.5 meV give half of λ. By wavevector, the 45% of the zone that couples most strongly gives half. The three lowest of the 27 branches give 21%. By the atoms that move, Zr gives 0.27, Nb gives 0.09 and C gives 0.20.", "Transition: the isotropic Eliashberg equations give 3.7 K with an assumed repulsion of μ* = 0.13 at the phonons' root mean square energy, 5.9 K with 0.10 and 2.2 K with 0.16. McMillan's formula gives 4.4 K, and Allen and Dynes's 4.5 K.", "The anisotropic equations, which let the gap vary over the Fermi surface as it can in a clean crystal, and follow the density of states away from the Fermi level, give 4.8 K. At a quarter of that temperature, the middle 90% of the states at the Fermi level have gaps of 0.42 to 0.95 meV, a spread of 78% of their mean.", "The coupling makes the electrons 1 + λ = 1.56 times as heavy, and with that their heat capacity over the temperature is γ = 18.19 mJ/(mol K²) per formula unit. The bands alone give a plasma energy of E = 3.7 eV and a Fermi speed of v = 0.36 × 10⁶ m/s, in the mean over directions. Without defects, the London penetration depth is then ħc√(1 + λ)/E = 67 nm. Mitrović's fit gives a superconducting gap of Δ = 0.571 meV for the isotropic transition, and so a coherence length of ħv/(πΔ(1 + λ)) = 85.9 nm.", "With an eighth of the points on the mesh for the Fermi surface, λ comes out 5% higher, and the transition 0.8 K higher. The full mesh's density of states is within 3% of the converged one. The phonons' own mesh wasn't refined. The phonons were calculated directly at none of the wavevectors that would double the primitive cell, so an instability there could be missed.", "The Fermi level lies on a narrow peak, where the density of states is 28% above its mean over about 0.2 eV either way. The smeared phonons don't feel that peak, and scattering would wash it out, so λ may be too high.", "The remaining notes are on the crystal's structure and ground state.", "The magnetic order is undecided, since the lowest states are too close to rank with confidence. DFT often gives a metal weak moments that the real one lacks, so this one's may not be real."]}, "run_times": {"this_property": ["r²SCAN single point, 2 runs (9 atoms): 3 s (96 k-points) and 31 s (768 k-points) on 4 vCPUs.", "r²SCAN relaxation (9 atoms, 320 k-points, 2 steps): 8 s on 4 vCPUs (AMD EPYC 9R45).", "r²SCAN DFPT electron–phonon coupling with its ground state, Boltzmann resistivity and Eliashberg equations (9 atoms, 6×6×6 k-mesh, 3×3×3 q-mesh, 18×18×18 fine k- and q-mesh): 57 min on 60 vCPUs (AMD EPYC).", "Together these used 57 vCPU-hours."]}}